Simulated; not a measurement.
{"formula": "BiGaTeO6", "space_group": "P312", "property": "point defect", "of": {"defect": "Eu on Bi's site"}, "method": {"name": "HSE06 supercell at one k-point, with the atoms held where r²SCAN left them after a search in PBEsol, and corrected for its size", "program": "VASP 6.6.1, with our DFT code for the band gap and the permittivities, and pydefect 0.10.1 for the correction", "known_error": "Levels of a 4f shell weren't checked against measurement, but in r²SCAN Eu's lay 1.1 and 2.9 eV nearer the valence band, in two crystals, than an empirical model of spectra puts them."}, "notes": ["Charges from +2 to −4 were calculated, in a supercell of 72 atoms whose images lie 10.0 Å apart. There, at one mean-value k-point, away from Γ, VASP relaxed 25 defect structures with PBEsol, and then, with r²SCAN, the best at each charge that the defect held. A relaxation stops, often at its first step in the second functional, once it is predicted to gain under 4 meV more in the first or 8 meV in the second, and that gain is counted. One that runs out of steps may have up to 50 meV left. The size correction (after Kumagai and Oba) uses a static permittivity of 22 to 29 by axis.", "Each charge's spin was set by Hund's rule. An electron that might trap itself beside it wasn't sought.", "The remaining notes are on the crystal's structure and ground state.", "With spin–orbit coupling a gap in r²SCAN is usually too narrow, so it needn't be nearer the real one than the gap without."], "caution": "Some of these results are doubtful; see the notes after them.", "values": {"stable_charges": null, "transition_levels": null}, "structure": {"cell": {"a": 5.163, "c": 5.01}, "sites": [["Bi", "1a", 0, 0, 0], ["Ga", "1d", "1/3", "2/3", 0.5], ["Te", "1f", "2/3", "1/3", 0.5], ["O", "6l", 0.3741, 0.0073, 0.2854]], "relaxed_in": "r²SCAN", "starting_structure": "a calculated one from the Open Quantum Materials Database"}, "ground_state": {"method": "r²SCAN", "program": "our DFT code", "energy_above_hull_meV_per_atom": 0, "magnetic_order": "none"}, "notes_on_the_results": {"notes": ["VASP then ran HSE06 on six of the defect's structures and on the perfect cell, with the atoms held. Those are the states that were stable in r²SCAN or might become so, with any other spin that lay lowest in PBEsol but that neither of the two could hold, and the hybrid hasn't tested any other charge. The valence-band top is the perfect cell's highest level, moved by r²SCAN's step from its k-point to the true top, and the gap of 3.6 eV is HSE06's by our DFT code. These values leave out spin–orbit coupling, which narrows the ground state's gap by 0.53 eV.", "Its levels in HSE06 aren't settled, since not every run finished soundly.", "Counting from the valence-band top, the study from r²SCAN's energies, in the same gap, has (0/−1) at 2.37 eV; (−1/−3) at 2.92 eV; (−3/−4) at 3.41 eV. Not all of that study's levels are settled.", "These further numbers aren't settled. By HSE06's own states, at +1, 0 and −2, the charge is 0 throughout the gap.", "The remaining notes are on the crystal's structure and ground state.", "Without spin–orbit coupling, a wide gap in r²SCAN of an oxide of Bi is typically within about 10% of the measured edge of absorption."]}, "run_times": {"this_property": ["Our DFT code, r²SCAN single point (9 atoms, 96 k-points): 7 s on 4 vCPUs (AMD EPYC).", "Our DFT code, HSE06 single point with band energies (9 atoms, 96 k-points, bands at 3 k-points): 39 s on 16 vCPUs (AMD EPYC).", "Our DFT code, r²SCAN single point with band energies (9 atoms, 6×6×6 k-mesh, bands at 4 k-points): 10 s on 4 vCPUs (AMD EPYC).", "Our DFT code, r²SCAN DFPT Γ-point phonons, permittivity and Born charges with their ground state (9 atoms, 96 k-points, further k-points of its own for the field's response): 17 s on 16 vCPUs (AMD EPYC).", "pydefect, finite-size charge corrections, 31 runs: 2 to 4 s each on 4 vCPUs, summing to 83 s.", "Its runs, timed or not, include those on the perfect crystal, and the semilocal search for the defect's structures."]}}